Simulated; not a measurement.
{"formula": "MgZrPt4Zn2", "space_group": "P4/mmm", "property": "electric field gradients and quadrupole couplings", "method": {"name": "r²SCAN", "program": "dft", "known_error": "These runs use's own PAW data, which differ from the ground state's."}, "notes": ["The gradients are for atoms at rest. Vzz is the tensor's principal value of largest size. A coupling is the size of eQVzz/h, for the isotope's tabulated quadrupole moment Q (Stone, IAEA, INDC(NDS)-0833, 2021). A site's number counts its element's sites in the structure's order.", "Spin–orbit coupling is left out, which can move the gradients at and beside Pt. In our tests it moved some heavy elements' by next to nothing, and Bi's in Bi₂Se₃ by over half.", "We haven't compared a gradient at Pt with measurement, so the known error doesn't cover it."], "caution": "Some of these results are doubtful; see the notes after them.", "values": {"sites": {"Mg": {"Vzz_1e21_V_per_m2": 0.44, "asymmetry": 0.0, "isotope": "25Mg", "quadrupole_coupling_size_MHz": 2.1, "highest_NQR_line_MHz": 0.631}, "Zr": {"Vzz_1e21_V_per_m2": 1.82, "asymmetry": 0.0, "isotope": "91Zr", "quadrupole_coupling_size_MHz": 7.76, "highest_NQR_line_MHz": 2.33}, "Pt": {"Vzz_1e21_V_per_m2": -15.4, "asymmetry": 0.59, "Vzz_axis": "along c (towards a neighbouring Pt)"}, "Zn1": {"Vzz_1e21_V_per_m2": 2.16, "asymmetry": 0.0, "isotope": "67Zn", "quadrupole_coupling_size_MHz": 6.38, "highest_NQR_line_MHz": 1.92}, "Zn2": {"Vzz_1e21_V_per_m2": 1.85, "asymmetry": 0.0, "isotope": "67Zn", "quadrupole_coupling_size_MHz": 5.47, "highest_NQR_line_MHz": 1.64}}}, "structure": {"cell": {"a": 4.651, "c": 5.804}, "sites": [["Mg", "1a", 0, 0, 0], ["Zr", "1d", 0.5, 0.5, 0.5], ["Pt", "4i", 0, 0.5, 0.2428], ["Zn", "1b", 0, 0, 0.5], ["Zn", "1c", 0.5, 0.5, 0]], "relaxed_in": "r²SCAN", "starting_structure": "a calculated one from the Open Quantum Materials Database"}, "ground_state": {"method": "r²SCAN", "program": "dft", "energy_above_hull_meV_per_atom": 38, "magnetic_order": "none"}, "notes_on_the_results": {"notes": ["By Löwdin's projections in the DFT code, Pt's d orbitals hold 9.21 electrons, and dxy + dx²−y² − (dxz + dyz)/2 − dz² is +0.09, with z along the axis of Vzz. These counts move charge from anions to cations, so they compare only between sites with like neighbours, and to about 0.03 electron. A positive imbalance makes Vzz more positive, but uneven p orbitals, which aren't counted, often outweigh it.", "The gradient at Pt is what is left of large parts that cancel.", "At Mg, Zr, Zn1 and Zn2, a coarser mesh of k-points may change the gradient by up to a quarter, or by 0.04 × 10²¹ V/m² where it is small."]}, "run_times": {"this_property": ["r²SCAN single point with electric field gradients (8 atoms, 3,150 k-points): 61 s on 4 vCPUs (Intel Xeon).", "r²SCAN single point with electric field gradients on a coarser k-mesh as a check (8 atoms, 1,536 k-points): 30 s on 4 vCPUs (Intel Xeon).", "r²SCAN single point (8 atoms, 720 k-points): 23 s on 4 vCPUs (AMD EPYC).", "Together these used 7.6 vCPU-minutes."]}}